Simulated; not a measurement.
{"formula": "Zr5Sn3Se", "space_group": "P6_3/mcm", "property": "relaxed structure and formation energy", "method": {"name": "r²SCAN", "program": "dft", "known_error": "On alloys and other crystals with few anions or none in our tests, it missed measured formation enthalpies by 0.05 eV per atom and volumes by 1.5% on average. Its competing phases and elements may have used one too. Put on one zero, their energies agreed within 0.13 meV per atom in nine of ten, but about one magnetic run in fifty ended in another state."}, "notes": ["A learned potential took the relaxation's first steps, and DFT finished it. No distortion of lower symmetry was looked for, except any that an order of spins or orbitals brings, so the crystal may be unstable against one.", "The values with spin–orbit coupling rest on a further run, with no atom moved. All the others leave it out.", "The hull is built from a list of measured and predicted phases of these elements, in the same method. Most of those were relaxed by a learned potential and then loosely by DFT, which in a few left the potential's cell as it was.", "In our tests the cohesive energies of 22 transition metals missed by 0.4 eV per atom on average, and a compound carries its elements' errors in proportion.", "The states at the Fermi level are averaged over about 0.1 eV.", "A label such as Zr1 counts that element's sites, in the structure's order.", "Our list of phases has no other structure of this formula, so none was compared."], "values": {"formation_energy_eV_per_atom": -0.886, "energy_above_hull_meV_per_atom": 0, "cohesive_energy_eV_per_atom": 5.41, "band_gap_eV": 0.0, "states_at_fermi_level_per_eV_per_atom": 0.36, "unenhanced_sommerfeld_coefficient_mJ_per_K2_per_mol_of_atoms": 0.85, "density_g_per_cm3": 7.6, "volume_Å3_per_atom": 21.65, "magnetic_order": "none", "formation_energy_with_spin_orbit_eV_per_atom": -0.887, "band_gap_with_spin_orbit_eV": 0.0, "states_at_fermi_level_with_spin_orbit_per_eV_per_atom": 0.35, "dimensions_of_bonding": 3, "is_polar": false, "nearest_neighbours_Å": {"Zr–Se": 2.72, "Zr–Sn": 2.94, "Zr–Zr": 3.03}, "neighbours": {"Zr1": "8 Zr (2 at 3.03 and 6 at 3.56 Å) and 6 Sn at 3.05 Å", "Zr2": "2 Se at 2.72 Å, 5 Sn (1 at 2.94, 2 at 3.01 and 2 at 3.24 Å) and 8 Zr (4 at 3.56 and 4 at 3.78 Å)", "Sn": "9 Zr at 2.94 to 3.24 Å and 2 Sn at 3.52 Å", "Se": "6 Zr at 2.72 Å and 2 Se at 3.03 Å"}, "lowest_mixture_of_other_formulas": [{"formula": "Zr5Sn4", "space_group": "P6_3/mcm", "share_of_atoms": 0.6, "formation_energy_eV_per_atom": -0.65, "structure_is_from": "the Materials Project"}, {"formula": "ZrSe", "space_group": "P-6m2", "share_of_atoms": 0.222, "formation_energy_eV_per_atom": -1.554, "structure_is_from": "the Materials Project"}, {"formula": "Zr5Sn3", "space_group": "P6_3/mcm", "share_of_atoms": 0.178, "formation_energy_eV_per_atom": -0.633, "structure_is_from": "the Materials Project"}], "energy_above_that_mixture_meV_per_atom": -38}, "structure": {"cell": {"a": 8.62, "c": 6.056}, "sites": [["Zr", "4d", "1/3", "2/3", 0], ["Zr", "6g", 0.2626, 0, 0.25], ["Sn", "6g", 0.6038, 0, 0.25], ["Se", "2b", 0, 0, 0]], "relaxed_in": "r²SCAN", "before_relaxation": {"source": "a calculated one from the Materials Project", "space_group": "P6_3/mcm", "cell": {"a": 8.622, "c": 6.059}, "sites": [["Zr", "4d", "1/3", "2/3", 0], ["Zr", "6g", 0.2629, 0, 0.25], ["Sn", "6g", 0.604, 0, 0.25], ["Se", "2b", 0, 0, 0]]}}, "notes_on_the_results": {"notes": ["The formation energy is relative to ω-Zr (lower in r²SCAN than its usual form), grey Sn and trigonal Se.", "The relaxed crystal is itself among the listed phases, one from the Materials Project, and the Materials Project or the COD lists a sample in its space group.", "No lower state came from starting with parallel spins."]}, "run_times": {"relaxation_and_ground_state": ["r²SCAN single point, 5 runs (18 atoms): from 10 s (96 k-points, light settings) to 69 s (288 k-points) on 4 vCPUs, summing to 3.2 min.", "r²SCAN relaxation (18 atoms, 150 k-points, 4 steps): 40 s on 4 vCPUs (Intel Xeon 6975P-C).", "r²SCAN single point with band energies (18 atoms, 175 k-points, bands at 78 k-points): 43 s on 4 vCPUs (Intel Xeon 6975P-C).", "r²SCAN single point with density of states (18 atoms, 80 k-points, 640-point k-mesh for the density of states): 24 s on 4 vCPUs (Intel Xeon 6975P-C).", "r²SCAN+SOC single point with density of states (18 atoms, 80 k-points, 640-point k-mesh for the density of states): 57 s on 16 vCPUs (Intel Xeon).", "Together these used 35 vCPU-minutes."]}}